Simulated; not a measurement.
{"formula": "Cs2Al2O(AsO4)2", "space_group": "P-1", "property": "Seebeck coefficient against doping and temperature", "of": {"carriers": "holes"}, "method": {"name": "Boltzmann equation at a constant relaxation time, on HSE06's bands with spin–orbit coupling, as our own script fitted them to its levels and r²SCAN's", "program": "The DFT code and BoltzTraP2 26.3.1", "known_error": "In our only tests with gaps over 1 eV in r²SCAN, on three oxides and TiCoSb, whose gaps reach 2.2 eV, it fell short of all 14 measured coefficients, typically by a third."}, "notes": ["BoltzTraP2 interpolated the bands from 181 k-points that symmetry leaves distinct, and misses further points near the edges by about 2 meV.", "Each mass is that of one parabolic band with as many holes and the same conductivity or Seebeck coefficient.", "The values without an axis are for grains of all orientations side by side. In so low a symmetry the axes are the conductivity's principal ones, which are found anew at each doping and temperature.", "While one sign of carrier conducts, the coefficient depends on how the relaxation time changes with energy, and not on its length. The second set of values has scattering in proportion to the density of states, which in doped crystals missed measurements by more, nearly always falling short, and sometimes had the wrong sign.", "Doping only moves the Fermi level in the static crystal's bands, which is crude at 10²¹ per cm³. Phonon drag and polarons are left out, and whether the crystal can be so doped or so heated isn't calculated.", "The remaining notes are on the crystal's structure and ground state.", "The gap in r²SCAN is typically 20 to 30% too narrow, by our tests."], "caution": "Some of these results are doubtful; see the notes after them.", "values": {"net_doping_per_cm3": [1e+18, 1e+19, 1e+20, 1e+21], "seebeck_coefficient_microvolt_per_K": {"300 K": [776, 578, 380, 181], "600 K": [838, 639, 441, 243], "900 K": [877, 679, 480, 283]}, "seebeck_coefficient_with_scattering_by_density_of_states_microvolt_per_K": {"300 K": [749, 550, 353, 161], "600 K": [821, 623, 425, 228], "900 K": [871, 673, 475, 278]}, "seebeck_coefficient_by_axis_microvolt_per_K": {"best conducting": {"300 K": [771, 573, 374, 173], "600 K": [826, 628, 429, 231], "900 K": [866, 668, 470, 272]}, "second": {"300 K": [769, 570, 372, 173], "600 K": [834, 635, 437, 240], "900 K": [879, 680, 482, 285]}, "third": {"300 K": [804, 606, 408, 216], "600 K": [866, 668, 469, 271], "900 K": [894, 695, 497, 298]}}, "conductivity_over_relaxation_time_1e18_per_ohm_m_s": {"300 K": [0.0021, 0.021, 0.21, 1.9], "600 K": [0.0013, 0.013, 0.13, 1.2], "900 K": [0.00093, 0.0093, 0.093, 0.89]}, "conductivity_over_relaxation_time_by_axis_1e18_per_ohm_m_s": {"best conducting": {"300 K": [0.0031, 0.031, 0.3, 2.7], "600 K": [0.0017, 0.017, 0.17, 1.6], "900 K": [0.0012, 0.012, 0.12, 1.1]}, "second": {"300 K": [0.0021, 0.021, 0.21, 1.8], "600 K": [0.0012, 0.012, 0.12, 1.1], "900 K": [0.00088, 0.0088, 0.088, 0.84]}, "third": {"300 K": [0.0011, 0.011, 0.11, 1.1], "600 K": [0.00088, 0.0088, 0.088, 0.85], "900 K": [0.00072, 0.0072, 0.072, 0.7]}}, "fermi_level_below_the_valence_band_top_eV": {"300 K": [-0.19, -0.13, -0.07, 0.0], "600 K": [-0.42, -0.3, -0.18, -0.06], "900 K": [-0.67, -0.49, -0.32, -0.13]}, "conductivity_mass_in_electron_masses": {"300 K": [13, 13, 14, 15], "600 K": [22, 22, 22, 24], "900 K": [30, 30, 30, 32]}, "seebeck_mass_in_electron_masses": {"300 K": [8.9, 8.9, 8.9, 8.1], "600 K": [7.2, 7.2, 7.2, 6.9], "900 K": [6.5, 6.5, 6.5, 6.4]}, "highest_power_factor_over_relaxation_time_1e10_W_per_m_K2_s": {"300 K": 6.1, "600 K": 7.0, "900 K": 7.1}, "doping_at_that_power_factor_per_cm3": {"300 K": 9e+20, "600 K": 1e+21, "900 K": 1e+21}, "seebeck_coefficient_at_that_power_factor_microvolt_per_K": {"300 K": 191, "600 K": 243, "900 K": 283}, "gap_of_these_bands_eV": 5.93}, "structure": {"cell": {"a": 5.028, "b": 7.25, "c": 8.212, "alpha": 95.26, "beta": 107.07, "gamma": 108.25}, "sites": [["Cs", "2i", 0.2141, 0.801, 0.6538], ["Al", "2i", 0.1659, 0.2329, 0.9751], ["As", "2i", 0.375, 0.6481, 0.2253], ["O", "1a", 0, 0, 0], ["O", "2i", 0.0431, 0.6805, 0.1926], ["O", "2i", 0.2887, 0.3984, 0.1777], ["O", "2i", 0.4017, 0.2492, 0.5745], ["O", "2i", 0.5075, 0.7516, 0.0736]], "relaxed_in": "r²SCAN", "starting_structure": "a calculated one from the Materials Cloud three-dimensional crystals database, as copied in the data set Massive Atomic Diversity"}, "ground_state": {"method": "r²SCAN", "program": "dft", "energy_above_hull_meV_per_atom": 0, "magnetic_order": "none"}, "notes_on_the_results": {"notes": ["The holes are so heavy that they may hop rather than move in bands, which the calculation assumes.", "The bands are r²SCAN's, corrected by a fit to HSE06's own levels at 40 k-points. Near the edges the fit misses a point that is left out of it by about 2 meV, on average.", "The bands have a gap of 5.93 eV, against a gap of 4.80 eV in r²SCAN with spin–orbit coupling.", "Within 0.3 eV of their top, the valence bands have maxima at the zone-boundary point k = (−0.5, 0.5, 0.5) (one valley), at the zone-boundary point k = (0.5, 0, 0) (one valley), at the zone-boundary point k = (0.5, 0, 0) (one valley, 0.08 eV lower), at a point near k = (0.07, −0.25, 0.17) (2 valleys, 0.11 eV lower) and further off at other points. Here k is in the reciprocal axes of the conventional cell. Valleys with a barrier of under 15 meV between them count as one.", "The highest power factor is sought among the dopings of 10¹⁷ to 10²¹ per cm³ that give the coefficient the carriers' own sign, and leave the Fermi level within 0.5 eV of the gap. At 600 and 900 K it is still rising at one of those limits."]}, "run_times": {"this_property": ["r²SCAN+SOC single point with band energies, 5 runs (15 atoms, 45 k-points): from 14 s (bands at 10 k-points) to 38 s (bands at 93 k-points) on 16 vCPUs (AMD EPYC), summing to 2.1 min.", "Gaussian-process model of a hybrid's correction to the bands, 3 runs: 1 to 2 s each on 4 vCPUs (AMD EPYC), summing to 5 s.", "HSE06+SOC single point with band energies, 2 runs (15 atoms, 18 k-points, light settings): 87 s (bands at 12 k-points) and 95 s (bands at 18 k-points) on 16 vCPUs (AMD EPYC).", "BoltzTraP2, band interpolation and Boltzmann transport (15 atoms, 10 bands, 181 irreducible k-points): 7 s on 4 vCPUs (AMD EPYC).", "BoltzTraP2, band interpolation and search for valleys (15 atoms, 10 bands, 181 irreducible k-points): 4 s on 4 vCPUs (AMD EPYC).", "Together these used 83 vCPU-minutes."]}}